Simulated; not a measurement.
{"formula": "MgSnO3", "space_group": "R3c", "property": "Raman spectrum", "method": {"name": "harmonic modes at Γ, from force constants, Born charges and Raman tensors by perturbation theory in r²SCAN, with Placzek's formula for a powder's areas at 532 nm and 300 K, off resonance", "program": "The DFT code, with our own scripts for the modes, their symmetries and their areas", "known_error": "In our tests on 40 insulators, half of 110 measured Raman lines were met within 1.4%, and nine in ten within 7%; the line of largest area was the one that is measured strongest in 8 of 10 crystals (whose spectra we took from memory), and no efficiency was set against a measured one."}, "notes": ["Strongest means of largest area. Widths aren't calculated, and a narrow line may stand taller.", "Stability away from Γ wasn't calculated.", "The values leave out spin–orbit coupling.", "The remaining notes are on the crystal's structure and ground state.", "The gap in r²SCAN is typically 20 to 30% too narrow, by our tests."], "caution": "Some of these results are doubtful; see the notes after them.", "structure": {"cell": {"a": 5.239, "c": 14.04}, "sites": [["Mg", "6a", 0, 0, 0], ["Sn", "6a", 0, 0, 0.209], ["O", "18b", 0.0355, 0.3634, 0.2741]], "relaxed_in": "r²SCAN", "starting_structure": "a calculated one from the Alexandria database"}, "values": {"lines_allowed_by_symmetry": 13, "strongest_line_cm-1": 459, "strongest_line_percent_of_area": 27, "strongest_line_efficiency_1e-9_per_cm_per_sr": 44, "total_efficiency_1e-9_per_cm_per_sr": 160, "lines": [{"frequency_cm-1": 263, "symmetry": "A1", "area_percent_of_strongest": 88, "kinetic_energy_and_motion": "O 44%, Sn 34%, Mg 22%"}, {"frequency_cm-1": 304, "symmetry": "E", "area_percent_of_strongest": 20, "kinetic_energy_and_motion": "O 83%, Mg 16%"}, {"frequency_cm-1": 308, "symmetry": "A1", "area_percent_of_strongest": 42, "kinetic_energy_and_motion": "Mg 58%, O 42%; stretches Mg–O"}, {"frequency_cm-1": 373, "symmetry": "E", "area_percent_of_strongest": 27, "kinetic_energy_and_motion": "Mg 53%, O 38%"}, {"frequency_cm-1": 433, "symmetry": "E", "area_percent_of_strongest": 25, "kinetic_energy_and_motion": "O 65%, Mg 34%; stretches Mg–O"}, {"frequency_cm-1": 459, "symmetry": "A1", "area_percent_of_strongest": 100, "kinetic_energy_and_motion": "O 93%; stretches Mg–O"}, {"frequency_cm-1": 479, "symmetry": "E", "area_percent_of_strongest": 19, "kinetic_energy_and_motion": "O 90%; stretches Mg–O and Sn–O"}, {"frequency_cm-1": 590, "symmetry": "A1", "area_percent_of_strongest": 14, "kinetic_energy_and_motion": "O 96%; stretches Sn–O"}], "other_lines_cm-1": [222, 283, 311, 535, 649], "optical_modes_by_where_symmetry_allows_them": {"Raman and infrared": "4A1 + 9E", "neither Raman nor infrared": "5A2"}, "mean_electronic_permittivity": 3.74}, "ground_state": {"method": "r²SCAN", "program": "dft", "energy_above_hull_meV_per_atom": 6, "magnetic_order": "none"}, "notes_on_the_results": {"notes": ["Of the 13 lines, 8 are described in full. What is described has about 91% of the area, and takes in the 8 strongest.", "The line at 263 cm⁻¹ is 88% as strong as the strongest, so a small error could make them change places.", "Polar modes are given at their transverse frequencies, with only the Raman area that is scattered near those. Their longitudinal and oblique waves scatter at other frequencies, up to 728 cm⁻¹, and are left out of the lines, the total and the shares."]}, "run_times": {"this_property": ["r²SCAN DFPT Γ-point phonons, permittivity and Born charges with their ground state (10 atoms, 108 k-points, 144-point k-mesh for the field's response in a reduced basis): 67 s on 16 vCPUs (AMD EPYC).", "r²SCAN DFPT Raman tensors and χ⁽²⁾ with their ground state (10 atoms, 3×3×3 k-mesh, 6×6×6 k-mesh for the field's response in a reduced basis): 4.2 min on 16 vCPUs (AMD EPYC).", "Together these used 85 vCPU-minutes."]}}